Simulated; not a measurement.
{"material": "amorphous Si₆₀Al₄₀ oxynitride with 31% N", "family": "silicate glasses and oxynitrides", "design": {"base": "Si", "second": "Al", "second_percent": 40, "third": null, "third_percent": 0, "fourth": null, "fourth_percent": 0, "nitrogen": 31}, "nominal_atomic_percent": {"Al": 15.63, "N": 18.88, "O": 42.03, "Si": 23.45}, "method": "One cell of this glass, which learned potentials quenched from the melt and DFT then relaxed. One cell's values scatter about the glass's. Springs kept the hot anions from pairing. So fast a quench leaves more disorder than a real glass has, and the composition may really crystallise or unmix. VASP then calculated the cells in r²SCAN+rVV10 at one k-point, without spin. A learned potential proposes how the ions follow a strain or a field, and directions in which it slides are pinned. That can leave one cell's modulus a fifth too high. The moduli are Voigt's averages, an upper bound. Neighbours are counted within 1.32 times the cation's usual distance to its three nearest anions, and their means are over the cations. The mean bond length averages each kind of bond's median. The formation energy is from the elements' crystals and molecules, with no correction. The electrons' responses are plain r²SCAN's. The spectrum is of independent electrons on a finer mesh, with the empty bands raised by HSE06's shift. Tauc's line is fitted where α is 30,000 to 200,000 per cm, and no gap is given where it ends well below the cells' lowest transitions. The index is at 633 nm, from ε∞ in a finite field, with that spectrum's dispersion.", "check_against_measurements": {"summary": "Against measurements on dense films and bulk glasses of oxides and oxynitrides, this method's mean error, and its root-mean-square error in a change, were: density 1% low and 5% (45 cases); Young's modulus 18% low and 21% (29 cases); index 1% high and 3% (34 cases); dielectric constant κ 3% low and 37% (76 cases); Tauc gap 13% low and 23% (31 cases, and 1 with no value). Over amorphous materials of all sorts, they were 1% high and 2% for 50 bond lengths, and 1% high and 13% for 53 coordination numbers. No formation energy or thermal conductivity was compared.", "properties": {"density": {"bar": "met", "least_change_taken_as_resolved": "12%"}, "Young's modulus": {"bar": "missed, with an error in a change of 21% (23% among films), against a bar of 11% and 64% for predicting no change", "least_change_taken_as_resolved": "26%"}, "refractive index": {"bar": "missed, with an error in a change of 4.1% among films, against a bar of 3.5% and 19% for predicting no change", "least_change_taken_as_resolved": "7%"}, "dielectric constant κ": {"bar": "missed, with an error in a change of 37% (45% among films), against a bar of 15% and 90% for predicting no change", "least_change_taken_as_resolved": "57%"}, "Tauc gap": {"bar": "missed, with an error in a change of 23%, against a bar of 9% and 39% for predicting no change", "least_change_taken_as_resolved": "26%"}, "mean bond length": {"bar": "missed, with an error in a change of 2.7% among films, against a bar of 2% and 22% for predicting no change", "least_change_taken_as_resolved": "4%"}, "mean coordination number": {"bar": "missed, with an error in a change of 13% (15% among films), against a bar of 10% and 69% for predicting no change", "least_change_taken_as_resolved": "17%"}}}, "atoms_in_the_cell": {"Al": 15, "N": 19, "O": 42, "Si": 24}, "density_g_per_cm3": 2.832, "youngs_modulus_gpa": 149.107, "mean_coordination": 4.179, "mean_bond_length_angstrom": 1.745, "formation_energy_ev_per_atom": -2.409, "bulk_modulus_gpa": 109.413, "shear_modulus_gpa": 58.571, "failures": [], "structure_from_the_learned_potential": {"cubic_cell_side_angstrom": 10.59, "positions_angstrom": {"Al": [[0.85, 1.741, 3.579], [3.337, 8.059, 1.185], [8.447, 4.805, 8.611], [6.524, 2.564, 3.038], [4.818, 8.243, 8.96], [2.733, 2.156, 9.483], [10.305, 8.587, 7.188], [1.721, 0.221, 1.391], [8.96, 1.819, 9.801], [1.684, 4.237, 3.75], [10.241, 5.449, 6.267], [5.754, 0.097, 7.617], [3.998, 1.79, 3.983], [2.427, 9.564, 3.818], [8.564, 7.092, 1.073]], "N": [[2.704, 7.106, 6.417], [2.395, 6.545, 1.442], [8.847, 2.284, 6.216], [10.14, 4.763, 7.937], [5.616, 10.385, 1.249], [6.31, 8.654, 3.517], [4.411, 6.426, 8.275], [3.402, 4.99, 3.529], [6.692, 9.802, 6.265], [7.857, 8.613, 0.231], [6.024, 5.746, 4.402], [4.156, 4.461, 6.241], [8.697, 8.521, 8.016], [8.795, 4.983, 5.276], [7.067, 5.284, 7.328], [2.513, 9.811, 5.746], [5.863, 2.0, 7.123], [10.214, 1.092, 8.522], [1.402, 3.292, 9.934]], "O": [[5.243, 2.311, 10.424], [1.136, 0.082, 3.282], [6.554, 0.851, 3.523], [0.051, 7.268, 6.094], [0.823, 10.408, 10.561], [7.51, 7.414, 5.595], [2.72, 9.442, 2.0], [10.189, 6.878, 1.61], [9.586, 10.17, 6.35], [3.831, 8.498, 10.266], [0.931, 1.906, 1.744], [0.889, 1.344, 6.054], [6.217, 4.756, 9.74], [7.757, 0.629, 7.936], [3.543, 1.699, 6.056], [1.773, 7.914, 3.991], [8.54, 6.309, 9.837], [0.844, 4.46, 1.882], [4.296, 9.373, 7.634], [2.234, 0.763, 8.261], [10.568, 3.149, 4.204], [6.435, 7.368, 8.947], [4.18, 10.528, 3.776], [0.934, 9.18, 8.198], [3.119, 1.035, 0.3], [4.493, 2.004, 2.278], [8.039, 3.001, 8.721], [3.737, 2.961, 8.378], [4.809, 8.113, 5.481], [9.562, 3.03, 0.346], [2.088, 4.992, 7.896], [7.415, 6.484, 2.176], [5.241, 3.095, 4.337], [1.074, 5.402, 5.015], [2.368, 2.555, 3.918], [7.906, 0.741, 0.046], [6.584, 3.606, 1.613], [4.759, 6.929, 2.145], [0.679, 5.787, 10.113], [4.25, 4.604, 0.862], [6.021, 9.922, 9.259], [8.072, 2.947, 3.637]], "Si": [[9.007, 3.367, 4.8], [6.926, 10.064, 0.1], [10.037, 1.209, 6.834], [3.674, 5.617, 1.994], [5.614, 3.837, 0.388], [0.858, 6.041, 1.106], [2.328, 0.677, 6.545], [4.662, 1.205, 0.899], [1.505, 7.005, 5.24], [5.7, 10.202, 2.995], [7.325, 5.775, 5.655], [3.353, 5.719, 7.219], [8.112, 9.821, 7.113], [3.551, 8.612, 6.361], [0.502, 3.16, 0.782], [7.976, 7.797, 9.344], [7.514, 2.199, 7.358], [4.419, 2.891, 6.95], [6.181, 6.949, 3.05], [5.929, 5.806, 8.485], [0.821, 10.566, 8.991], [4.691, 4.665, 4.601], [0.916, 4.667, 8.952], [6.357, 8.53, 5.244]]}}, "structure_relaxed_by_dft": {"cubic_cell_side_angstrom": 10.575, "positions_angstrom": {"Al": [[0.837, 1.739, 3.573], [3.35, 8.054, 1.191], [8.427, 4.794, 8.606], [6.505, 2.554, 3.03], [4.819, 8.245, 8.95], [2.747, 2.152, 9.475], [10.305, 8.581, 7.176], [1.713, 0.217, 1.407], [8.942, 1.816, 9.789], [1.675, 4.224, 3.745], [10.234, 5.438, 6.265], [5.748, 0.097, 7.609], [3.988, 1.785, 3.989], [2.423, 9.548, 3.82], [8.546, 7.07, 1.065]], "N": [[2.704, 7.094, 6.405], [2.39, 6.548, 1.435], [8.83, 2.285, 6.204], [10.116, 4.742, 7.928], [5.604, 10.36, 1.246], [6.306, 8.636, 3.504], [4.397, 6.422, 8.276], [3.393, 4.981, 3.519], [6.685, 9.794, 6.247], [7.85, 8.598, 0.231], [6.015, 5.739, 4.39], [4.145, 4.459, 6.228], [8.692, 8.513, 8.002], [8.791, 4.993, 5.254], [7.05, 5.275, 7.31], [2.496, 9.795, 5.749], [5.853, 1.994, 7.101], [10.2, 1.095, 8.521], [1.415, 3.29, 9.925]], "O": [[5.225, 2.301, 10.4], [1.134, 0.081, 3.282], [6.57, 0.842, 3.51], [0.054, 7.256, 6.089], [0.82, 10.379, 10.563], [7.503, 7.406, 5.583], [2.734, 9.437, 2.008], [10.17, 6.869, 1.608], [9.583, 10.161, 6.34], [3.821, 8.495, 10.249], [0.924, 1.903, 1.742], [0.89, 1.358, 6.055], [6.212, 4.752, 9.722], [7.744, 0.628, 7.926], [3.536, 1.698, 6.04], [1.771, 7.899, 3.981], [8.518, 6.293, 9.826], [0.851, 4.458, 1.877], [4.299, 9.366, 7.619], [2.238, 0.763, 8.257], [10.554, 3.149, 4.2], [6.429, 7.366, 8.922], [4.181, 10.515, 3.788], [0.944, 9.16, 8.203], [3.107, 1.037, 0.312], [4.509, 1.997, 2.286], [8.013, 2.995, 8.717], [3.734, 2.963, 8.362], [4.8, 8.108, 5.468], [9.549, 3.04, 0.334], [2.071, 4.979, 7.868], [7.393, 6.457, 2.158], [5.238, 3.088, 4.339], [1.081, 5.382, 5.016], [2.362, 2.544, 3.906], [7.893, 0.746, 0.061], [6.576, 3.59, 1.603], [4.746, 6.923, 2.131], [0.674, 5.777, 10.095], [4.24, 4.594, 0.85], [6.016, 9.903, 9.248], [8.046, 2.952, 3.636]], "Si": [[8.992, 3.372, 4.789], [6.92, 10.047, 0.107], [10.021, 1.219, 6.832], [3.658, 5.606, 1.982], [5.606, 3.828, 0.377], [0.857, 6.039, 1.102], [2.322, 0.679, 6.543], [4.654, 1.194, 0.9], [1.504, 6.988, 5.233], [5.696, 10.184, 2.993], [7.319, 5.768, 5.641], [3.342, 5.71, 7.216], [8.103, 9.808, 7.097], [3.542, 8.599, 6.351], [0.506, 3.161, 0.779], [7.969, 7.792, 9.327], [7.499, 2.198, 7.346], [4.415, 2.889, 6.936], [6.17, 6.934, 3.041], [5.914, 5.802, 8.469], [0.82, 10.55, 8.993], [4.681, 4.659, 4.59], [0.91, 4.65, 8.938], [6.352, 8.522, 5.228]]}}, "run_times": ["melt and quench on the learned potential PET-MAD-S 1.6 (with VASP's single points, to correct its pressure), 6 runs (97 to 102 atoms): 4,289 to 6,555 s each on 4 vCPUs (AMD EPYC).", "r²SCAN+rVV10 relaxation in VASP, 6 runs (97 to 102 atoms): 188 to 352 s each on 16 vCPUs (AMD EPYC).", "r²SCAN response to a field in VASP, 4 runs (97 to 100 atoms): 546 to 1,167 s each on 16 vCPUs (AMD EPYC, Intel Xeon).", "r²SCAN+rVV10 force constants in VASP, 4 runs (97 to 100 atoms): 307 to 360 s each on 16 vCPUs (AMD EPYC, Intel Xeon).", "r²SCAN+rVV10 elastic constants in VASP, 6 runs (97 to 102 atoms): 430 to 936 s each on 16 vCPUs (AMD EPYC, Intel Xeon).", "HSE06 levels in VASP, 4 runs (97 to 100 atoms): 88 to 145 s each on 16 vCPUs (AMD EPYC).", "r²SCAN optical spectrum in VASP, 4 runs (97 to 100 atoms): 274 to 491 s each on 16 vCPUs (AMD EPYC, Intel Xeon)."]}